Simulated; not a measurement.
{"material": "Ni₃Sb on ZnTe(001)", "family": "metallic compounds on III–V and II–VI semiconductors", "design": {"semiconductor": "ZnTe", "face": "(001)", "contact": "Ni3Sb"}, "name": "Ni₃Sb on ZnTe(001)", "semiconductor": "ZnTe", "semiconductor_face": "(001)", "contact": "Ni3Sb", "contact_structure": "relaxed from COD 1537947", "contact_space_group": "Pmmn", "spin": "none, so any magnetic order is left out", "terminating_element": null, "segregated_element": null, "method": "Periodic cells of alternating semiconductor and contact, each with two interfaces and its own orientation of the contact, which takes the strain. The learned potential PET-MAD chose each cell's endings and arrangement. Our DFT code then relaxed all but the semiconductor's middle in r²SCAN (PAW, 480 eV). A barrier joins r²SCAN's Fermi level to the bulk's HSE06 band edges through the electrostatic potential in that middle, with spin–orbit coupling in the valence edge. It and the interface energy are means of the cell's two interfaces. The interface energy is against the bulk semiconductor and the strained contact, whose strain energy is the learned potential's, at the chemical potentials given, which are in the middle of any range that is left free, and against the pure element for any added atoms. That with no reservoir has each cell at the potentials that favour it least, of those that the two crystals allow. A relaxation has settled once its forces are under 0.12 eV/Å and the next step promises under 0.03 eV, or once they are under 0.35 eV/Å and two steps have gained under 0.03 eV.", "check_against_measurements": {"summary": "This method failed its comparison with measurements on such contacts. Against 47 published barriers of cleanly laid contacts on III–V crystals, nearly all pure metals and two on an antimony-covered face, it was 0.30 eV off (root mean square), and 0.19 eV too low on average. The difference between two contacts on one crystal was 0.22 eV off, which is worse than the 0.17 eV of predicting none, though the difference between two semiconductors under one metal did beat that. These compounds, the ordered alloys and interface energies are unchecked. So these values are this method's, and aren't known to be a real contact's.", "properties": {}}, "notes": ["with one cell, the barrier is that of the arrangement found, and another search could give a different one", "every interface is clean and at 0 K; the search lets the outer 3 to 4 Å of each crystal mix, which for a reactive metal can take up most or all of the contact, as that may be only 11 Å thick", "the search is short and can miss the lowest arrangement, and the barriers have no image lowering or band bending", "the k-mesh is shifted to leave out the zone's centre, so states at a band's very edge aren't sampled; a negative barrier means that the Fermi level lies in the band, and its size is rough", "VASP supplied the band edges' small steps from the k-mesh to the true extrema, and the spin–orbit shift", "the comparison with measurements above has no II–VI crystal; in a separate one, electron barriers on ZnS, ZnTe and CdTe were nearly 0.4 eV too low"], "caution": "Some of these results are doubtful; see the notes after them.", "electron_barrier_eV": 1.2, "hole_barrier_eV": 0.76, "hse06_band_gap_eV": 1.96, "interface_energy_J_per_m2": 0.36, "interface_energy_with_no_reservoir_J_per_m2": 0.6, "values_are": "means over the cells", "cells_without_a_result": 0, "barrier_standard_error_eV": 0.14, "barrier_standard_error_is": "from the 0.14 eV by which such a contact's cells usually scatter", "chemical_potentials_against_the_elements_eV": {"Zn": -0.57, "Te": -0.57, "Ni": -0.07, "Sb": -0.2}, "cells": [{"contact_face": "(010)", "contact_strains_percent": [1.8, -3.5], "area_angstrom2": 37.4, "formula": "Ni30Sb10Te16Zn14", "electron_barrier_eV": 1.2, "hole_barrier_eV": 0.76, "interface_energy_J_per_m2": 0.36, "k_mesh": [4, 4, 1], "largest_force_eV_per_angstrom": 0.025, "relaxation_settled": true, "thickest_mixed_layer_angstrom": 0.0, "contact_atoms": 40, "contact_atoms_over_3.6_angstrom_from_the_semiconductors": 32, "structure_from_the_learned_potential": {"lattice_angstrom": [[4.324, 4.324, 0.0], [-4.324, 4.324, 0.0], [-2.171, 1.76, 37.272]], "species": ["Ni", "Ni", "Ni", "Ni", "Ni", "Ni", "Sb", "Sb", "Ni", "Ni", "Te", "Te", "Zn", "Zn", "Te", "Te", "Zn", "Zn", "Te", "Te", "Zn", "Zn", "Te", "Te", "Zn", "Zn", "Te", "Te", "Zn", "Zn", "Te", "Te", "Zn", "Zn", "Te", "Te", "Zn", "Zn", "Te", "Te", "Ni", "Ni", "Sb", "Sb", "Ni", "Ni", "Ni", "Ni", "Ni", "Ni", "Sb", "Sb", "Ni", "Ni", "Ni", "Ni", "Ni", "Ni", "Sb", "Sb", "Ni", "Ni", "Ni", "Ni", "Ni", "Ni", "Sb", "Sb", "Ni", "Ni"], "cartesian_positions_angstrom": [[-2.16, 6.343, -13.894], [2.164, 6.343, -13.894], [0.003, 4.79, -13.888], [0.003, 0.466, -13.886], [-2.155, 4.242, -12.555], [2.165, 4.242, -12.555], [0.002, 6.904, -12.493], [0.002, 2.58, -12.492], [-2.16, 6.445, -11.284], [2.163, 6.445, -11.284], [-2.162, 4.324, -9.931], [2.162, 4.324, -9.931], [-0.001, 4.328, -8.404], [-4.325, 4.328, -8.403], [0.0, 2.165, -6.888], [0.0, 6.488, -6.888], [2.162, 6.486, -5.35], [2.162, 2.162, -5.35], [-2.162, 4.324, -3.822], [2.162, 4.324, -3.822], [4.324, 4.324, -2.293], [0.0, 4.324, -2.293], [0.0, 2.162, -0.764], [0.0, 6.486, -0.764], [2.162, 6.486, 0.764], [2.162, 2.162, 0.764], [-2.162, 4.324, 2.293], [2.162, 4.324, 2.293], [4.324, 4.324, 3.822], [0.0, 4.324, 3.822], [0.0, 2.162, 5.35], [0.0, 6.486, 5.35], [2.162, 6.48, 6.872], [2.162, 2.156, 6.872], [2.159, 4.319, 8.41], [-2.165, 4.319, 8.41], [-0.004, 0.046, 9.922], [-0.004, 4.369, 9.922], [-0.002, 2.189, 11.451], [-0.002, 6.513, 11.451], [-2.164, 6.464, 12.775], [2.16, 6.464, 12.775], [2.155, 4.304, 13.994], [-2.168, 4.304, 13.994], [-0.003, 5.956, 14.033], [-0.002, 1.634, 14.034], [-0.007, 8.13, 15.399], [-0.007, 3.807, 15.4], [-2.167, 2.211, 15.395], [2.157, 2.211, 15.395], [-0.004, 1.654, 16.698], [-0.004, 5.978, 16.699], [-2.168, 4.344, 16.704], [2.156, 4.344, 16.704], [-2.168, 2.213, 18.037], [2.156, 2.213, 18.037], [-0.007, 3.784, 18.07], [-0.007, 8.108, 18.07], [-2.168, 4.348, 19.388], [2.155, 4.348, 19.388], [-0.006, 1.65, 19.388], [-0.006, 5.974, 19.388], [-0.007, 3.777, 20.716], [-0.007, 8.101, 20.716], [-2.168, 2.218, 20.726], [2.155, 2.218, 20.726], [-0.005, 1.644, 22.07], [-0.005, 5.968, 22.07], [-2.168, 4.356, 22.077], [2.156, 4.356, 22.077]]}, "structure_relaxed_in_r2scan": {"lattice_angstrom": [[4.324, 4.324, 0.0], [-4.324, 4.324, 0.0], [-2.169, 1.773, 37.25]], "species": ["Ni", "Ni", "Ni", "Ni", "Ni", "Ni", "Sb", "Sb", "Ni", "Ni", "Te", "Te", "Zn", "Zn", "Te", "Te", "Zn", "Zn", "Te", "Te", "Zn", "Zn", "Te", "Te", "Zn", "Zn", "Te", "Te", "Zn", "Zn", "Te", "Te", "Zn", "Zn", "Te", "Te", "Zn", "Zn", "Te", "Te", "Ni", "Ni", "Sb", "Sb", "Ni", "Ni", "Ni", "Ni", "Ni", "Ni", "Sb", "Sb", "Ni", "Ni", "Ni", "Ni", "Ni", "Ni", "Sb", "Sb", "Ni", "Ni", "Ni", "Ni", "Ni", "Ni", "Sb", "Sb", "Ni", "Ni"], "cartesian_positions_angstrom": [[-2.16, 6.357, -13.876], [2.163, 6.357, -13.876], [0.002, 4.75, -13.914], [0.002, 0.426, -13.913], [-2.159, 4.257, -12.548], [2.164, 4.257, -12.548], [0.001, 6.876, -12.474], [0.001, 2.553, -12.475], [-2.161, 6.476, -11.282], [2.163, 6.476, -11.282], [-2.162, 4.347, -9.926], [2.162, 4.347, -9.926], [-0.0, 4.324, -8.4], [-4.324, 4.324, -8.4], [0.0, 2.163, -6.876], [0.0, 6.486, -6.876], [2.162, 6.486, -5.35], [2.162, 2.162, -5.35], [-2.162, 4.324, -3.822], [2.162, 4.324, -3.822], [4.324, 4.324, -2.293], [0.0, 4.324, -2.293], [0.0, 2.162, -0.764], [0.0, 6.486, -0.764], [2.162, 6.486, 0.764], [2.162, 2.162, 0.764], [-2.162, 4.324, 2.293], [2.162, 4.324, 2.293], [4.324, 4.324, 3.822], [0.0, 4.324, 3.822], [0.0, 2.162, 5.35], [0.0, 6.486, 5.35], [2.162, 6.483, 6.876], [2.162, 2.159, 6.876], [2.159, 4.322, 8.403], [-2.164, 4.322, 8.403], [-0.003, 0.054, 9.927], [-0.003, 4.378, 9.927], [-0.003, 2.199, 11.459], [-0.003, 6.522, 11.459], [-2.165, 6.483, 12.789], [2.158, 6.483, 12.789], [2.157, 4.318, 13.998], [-2.167, 4.318, 13.998], [-0.004, 5.975, 14.033], [-0.004, 1.651, 14.033], [-0.006, 8.123, 15.408], [-0.006, 3.799, 15.408], [-2.166, 2.204, 15.412], [2.157, 2.204, 15.412], [-0.005, 1.642, 16.688], [-0.005, 5.966, 16.688], [-2.168, 4.312, 16.713], [2.156, 4.312, 16.713], [-2.167, 2.198, 18.025], [2.157, 2.198, 18.025], [-0.006, 3.786, 18.076], [-0.006, 8.11, 18.076], [-2.168, 4.346, 19.375], [2.156, 4.346, 19.375], [-0.005, 1.676, 19.379], [-0.005, 5.999, 19.379], [-0.006, 3.793, 20.701], [-0.006, 8.117, 20.701], [-2.167, 2.199, 20.712], [2.156, 2.199, 20.712], [-0.006, 1.653, 22.061], [-0.005, 5.976, 22.061], [-2.168, 4.311, 22.058], [2.156, 4.311, 22.058]]}}], "notes_on_the_results": {"notes": ["in cell 1 the two interfaces together are rich in the semiconductor's anions, as the search could choose among a face's endings and add atoms; a real contact with fewer to draw on could have another barrier", "the search could add or remove atoms at the chemical potentials given, as if from a reservoir, and the interface energy includes what that gained; had the two crystals been their only source, with pure elements left over, the same cells would give 0.60 J/m², or less if those elements reacted in turn", "the calculated gap is 0.2 to 0.4 eV narrower than the measured one"]}, "run_times": ["structure search with the learned potential PET-MAD, 3 runs (70 to 208 atoms): 392 to 1,302 s each on 16 vCPUs (AMD EPYC, Intel Xeon).", "r²SCAN relaxation in our DFT code (70 atoms): 63 s on 16 vCPUs (AMD EPYC).", "r²SCAN single point in our DFT code (70 atoms): 292 s on 16 vCPUs (Intel Xeon)."]}